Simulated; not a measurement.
{"formula": "Rb4SrBr6", "space_group": "R-3c", "property": "electric field gradients and quadrupole couplings", "method": {"name": "r²SCAN+rVV10", "program": "dft", "known_error": "In our tests on 74 crystals, 83 quadrupole couplings of various elements lay typically 10% from the measured ones, and within 25% four times in five, though small ones can be far off."}, "notes": ["The gradients are for atoms at rest. Vzz is the tensor's principal value of largest size. A coupling is the size of eQVzz/h, for the isotope's tabulated quadrupole moment Q (Stone, IAEA, INDC(NDS)-0833, 2021). A site's number counts its element's sites in the structure's order.", "The remaining notes are on the crystal's structure and ground state.", "The gap of a halide in r²SCAN+rVV10 is typically 25 to 35% too narrow, by our tests."], "caution": "Some of these results are doubtful; see the notes after them.", "structure": {"cell": {"a": 13.23, "c": 16.452}, "sites": [["Rb", "6a", 0, 0, 0.25], ["Rb", "18e", 0.378, 0, 0.25], ["Sr", "6b", 0, 0, 0], ["Br", "36f", 0.032, 0.1986, 0.3936]], "relaxed_in": "r²SCAN+rVV10", "starting_structure": "a calculated one from the Alexandria database"}, "values": {"sites": {"Rb1": {"Vzz_1e21_V_per_m2": -2.82, "asymmetry": 0.0, "isotope": "87Rb", "quadrupole_coupling_size_MHz": 9.11, "highest_NQR_line_MHz": 4.55}, "Rb2": {"Vzz_1e21_V_per_m2": -0.88, "asymmetry": 0.51, "isotope": "87Rb", "quadrupole_coupling_size_MHz": 2.83, "highest_NQR_line_MHz": 1.48}, "Sr": {"Vzz_1e21_V_per_m2": -0.148, "asymmetry": 0.0, "isotope": "87Sr", "quadrupole_coupling_size_MHz": 1.09, "highest_NQR_line_MHz": 0.182}, "Br": {"Vzz_1e21_V_per_m2": 2.34, "asymmetry": 0.99, "isotope": "79Br", "quadrupole_coupling_size_MHz": 17.5, "highest_NQR_line_MHz": 10.1}}}, "ground_state": {"method": "r²SCAN+rVV10", "program": "dft", "energy_above_hull_meV_per_atom": 10, "magnetic_order": "none"}, "notes_on_the_results": {"notes": ["By Löwdin's projections, Br's p orbital along the axis of Vzz holds 1.87 electrons, and the two across it 1.90 each on average. These counts move charge from anions to cations, so they compare only between sites with like neighbours, and to about 0.03 electron. In our tests an imbalance of under 0.2 electron followed the gradient poorly.", "Where the asymmetry is near 1, Vzz's sign and axis say little."]}, "run_times": {"this_property": ["r²SCAN+rVV10 single point with electric field gradients (22 atoms, 54 k-points): 13 s on 16 vCPUs (Intel Xeon).", "r²SCAN+rVV10 single point (22 atoms, 54 k-points): 10 s on 16 vCPUs (AMD EPYC).", "Together these used 6.1 vCPU-minutes."]}}